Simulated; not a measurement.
{"subject": "A step of wet etching: the Si–Ge bond of Si(GeH₃)₂(OH)–GeH₃, attacked in water by H₂O₂ with HCl, as an oxidant, with 3 further water molecules", "context": "The cluster is a free molecule that stands for one site of SiGe, with no lattice to hold it. The etchant is met in the SC-2 clean. Clusters and etchants are crossed systematically, so this needn't be a workable etch, and one step's rate isn't a film's etch rate.", "cluster_smiles": "O[Si:1]([GeH3])([GeH3])[GeH3:2]", "etchant_smiles": "[OH:3][OH:4].Cl", "numbered_atoms": "1 is the centre, 2 leaves it, and 3 or an atom like it attacks, and parts from 4. Protons on N, O, S and halogens are free to move, so the names are of the starting forms.", "total_charge": 0, "method": {"search": "A learned potential (OrbMol-v2), with a correction for the solvent that we fitted to DFT, searched at random for the complexes, intermediates and saddles, with protons passing directly or by way of the other molecules. It kept only paths on which the named etchant breaks the named bond, though a water may bind the centre too, and which leave the cluster's other bonds whole. So an attack by another of the molecules, on another bond or on a capping group may be faster. Most of that search ran on a quicker network that we taught to copy the potential, which then refined the lowest. All structures are closed shells, so no path by way of radicals, or of the solid's own electrons and holes, was searched.", "structures_and_vibrations": "B3LYP-D4 in PySCF, in a C-PCM continuum of water with SMD's radii (but at least 2 Å for metals), then converged the lowest candidates, followed each saddle downhill to both its ends by relaxations in short steps, and gave the vibrations, by differences of its forces. Its basis is def2-SVP on H to F, and def2-TZVP on heavier atoms without the main groups' f functions, with diffuse functions on N, chalcogens and halogens. Every structure, vibration and energy here is from DFT or beyond. ", "energies": "Final energies are single points by PySCF, in the def2-TZVPD basis with density fitting, in SMD's continuum of water at 25 °C, with SMD18's radii for Br and I and at least 2 Å for each metal. Elements past Kr have def2's scalar-relativistic core potentials, and there is no other relativity, no spin–orbit coupling and no counterpoise correction. The second continuum is C-PCM, with 1.2 times the van der Waals radii (1.32 Å for H, and at least 2.4 Å for metals) and no surface tensions. The values in a vacuum are on the same structures. There most ions with two or more negative charges don't bind their last electrons, which only the basis holds in. CCSD(T) is a composite estimate of its basis limit in a vacuum, with ωB97M-V's solvation energy added: Hartree–Fock in quadruple zeta, MP2's correlation extrapolated from triple and quadruple zeta (both by PySCF), and Psi4's DLPNO-CCSD(T) less its local MP2 in triple zeta, with its normal cut-offs, but for a tight one on pairs and looser ones on triples. The bases are jun-cc-pV(n+d)Z for H, B to F and Al to Cl, cc-pwCVnZ for the d block, and aug-cc-pwCVnZ less its highest diffuse shell for the heavier p block, with core potentials from Cu on. The d block's outer cores and the heavier p block's d shells are correlated, and other cores are frozen. On 14 small reactions of ours, the local approximation was 0.014 eV (0.6% of their mean size) from canonical CCSD(T) on average, and at most 0.04 eV (3%), and bound every complex a little too weakly.", "charges_and_bond_orders": "Charges, Wiberg's bond orders (both in intrinsic atomic orbitals) and frontier levels are ωB97M-V's in SMD. Atoms are numbered by their lines in that point's own structure, and angles are in degrees.", "free_energies": "A free energy adds to each method's energy the zero-point and thermal terms of a rigid rotor and harmonic oscillator, with Grimme's free-rotor entropy for soft modes, at 1 mol/L. Each state is the lowest arrangement that was found for it, with no symmetry number or entropy of conformers, so values are for one bond. Changes of conformer and of hydrogen bonds, the moves of protons away from an intermediate's centre or within the reactants' and products' complexes, and a metal's uptake of water are all taken to be fast.", "barriers_and_rates": "The barrier is the largest rise in free energy along the path, from the separate reactants, their complex, or any intermediate that is reached before that rise's top. B3LYP-D4, with estimated thermal terms, judges which minima off the path are so reached. But where such a minimum seemed deep enough to raise the barrier, and its way in lay within about 30 kJ/mol of that top, ωB97M-V at 25 °C settles it for all methods. Every method's barrier is along the path that is lowest by ωB97M-V, which needn't be its own lowest. Rates are Eyring's, with no tunnelling or recrossing. The continuum is that of pure water at 25 °C at every temperature, which is a rough stand-in for a hot or concentrated bath, and its own entropy is counted in the energy. Bringing molecules together costs a gas's entropy here, so a barrier from the separate reactants probably grows too fast with temperature, by roughly 15 kJ/mol in 100 K, and these rates give no reliable activation energy."}, "known_errors": "These calculations missed their check against measurements, in every method. On 31 measured rates of molecules in water, ωB97M-V's barriers are 13 kJ/mol (17%) off on average, which is over a hundredfold in rate. It orders 49 of 53 clearly different pairs of molecules' rates rightly, but its differences are about as far off as the measured ones are large. Against 19 etch rates of Si, Ge and their compounds, each taken as one site's barrier, it's 27 kJ/mol (30%) off, and orders only 16 of 21 clear pairs rightly, so it doesn't predict selectivities. Its 22 activation energies are 30 kJ/mol (51%) too low on average. No molecule tested an oxidation, fluoride's attack on Si, or any bond of Si or Ge but Si–O, and nothing tested HfO₂, ZrO₂, a low-k film or any III–V compound but AlN. For bonds of Ge, ωB97M-V rightly makes SiGe slower than Si in TMAH, but with a barrier 40 kJ/mol (46%) too high. That of Ge in H₂O₂ is 57 (83%) too high, which wrongly makes it slower than Si there, though it really etches far faster. In our oxidations by peroxides, ωB97M-V is on average 14 kJ/mol (about 12% of the barrier) above CCSD(T) at 100 highest saddles whose O–O is over 1.7 Å, by up to 49, but on average level with it at 292 shorter ones. So a barrier with a long O–O is probably too high, and its choice between two mechanisms with unlike O–O lengths is unreliable. The products' complex is the lowest oxidised form that was found, which may lie further steps beyond the last saddle. In our own tests, three new searches in place of the one, with an earlier and less thorough way of following them up, moved 102 barriers by 4 kJ/mol (6%) on average, 13 of them by over 10, and by at most 26. Converging and vibrating the structures again in a triple-zeta basis on every atom moved 21 smaller cases' barriers by 1.2 kJ/mol (1.4%) on average, and by at most 4. The forces leave out the grid's response. Adding it, on a finer grid, moved 34 structures' free energies by 0.3 kJ/mol on average (0.4% of a typical barrier), and by at most 3.", "separate_reactants": {"about": "The zero of every level is the cluster alone at 1 mol/L, and the etchant together with its waters at 1 mol/L, each in the continuum. That leaves out the coming together of Cl⁻, H₃O⁺ and H₂O₂ from a dilute bath, whose free energy is +42 kJ/mol by ωB97M-V at 1 mol/L, from three waters round each.", "cluster": {"centre": "Si2", "centre's_charge": 0.64, "centre's_neighbours": [{"atoms": "Si2–Ge5", "group": "GeH₃, which leaves", "length_ang": 2.399, "bond_order": 0.94, "charge": 0.19}, {"atoms": "Si2–O1", "group": "OH", "length_ang": 1.68, "bond_order": 0.74, "charge": -0.9, "hydrogen_bonds_accepted": 0, "angle_from_the_leaving_atom": 111}, {"atoms": "Si2–Ge3", "group": "GeH₃", "length_ang": 2.399, "bond_order": 0.94, "charge": 0.19, "angle_from_the_leaving_atom": 109}, {"atoms": "Si2–Ge4", "group": "GeH₃", "length_ang": 2.391, "bond_order": 0.97, "charge": 0.22, "angle_from_the_leaving_atom": 110}], "highest_filled_eV": -9.041, "lowest_empty_eV": 0.87}, "etchant_with_its_waters": {"molecules": "H₂O₂ + Cl⁻ + H₃O⁺ + 2 H₂O", "highest_filled_eV": -9.955}}, "mechanism": "oxidation in several steps", "lowest_path_found": [{"point": "the reactants' complex", "molecules": "Ge₃SiH₁₀O + H₂O₂ + Cl⁻ + H₃O⁺ + 2 H₂O", "free_energy_at_25_C_kJ_per_mol": {"ωB97M-V": 20.8, "PBE0-D3(BJ)": 15.6, "r²SCAN-D4": 16.8, "LC-ωPBE-D3(BJ)": 20.4, "ωB97M-V in C-PCM": 24.9}, "energy_without_thermal_terms_by_ωB97M-V_kJ_per_mol": -42.5, "centre": "Si2", "centre's_charge": 0.6, "centre's_neighbours": [{"atoms": "Si2–Ge5", "group": "GeH₃, which leaves", "length_ang": 2.399, "bond_order": 0.95, "charge": 0.2}, {"atoms": "Si2–O1", "group": "OH", "length_ang": 1.688, "bond_order": 0.72, "charge": -0.86, "hydrogen_bonds_accepted": 1, "angle_from_the_leaving_atom": 110}, {"atoms": "Si2–Ge3", "group": "GeH₃", "length_ang": 2.396, "bond_order": 0.95, "charge": 0.21, "angle_from_the_leaving_atom": 110}, {"atoms": "Si2–Ge4", "group": "GeH₃", "length_ang": 2.391, "bond_order": 0.97, "charge": 0.23, "angle_from_the_leaving_atom": 111}]}, {"point": "saddle 1", "what": "Between the two ends of its descents, Si2–O6 forms and H24 moves from O6 to O9.", "unstable_mode_per_cm": "363i", "that_mode_mostly_changes": ["O6–H24", "O9–H24"], "free_energy_at_25_C_kJ_per_mol": {"ωB97M-V": 48.7, "PBE0-D3(BJ)": 58.4, "r²SCAN-D4": 53.6, "LC-ωPBE-D3(BJ)": 49.6, "ωB97M-V in C-PCM": 50.9}, "energy_without_thermal_terms_by_ωB97M-V_kJ_per_mol": -6.1, "note": "By ωB97M-V, with the thermal terms, it lies under a neighbouring minimum, and so is no barrier from that side.", "centre": "Si2", "centre's_charge": 0.54, "centre's_neighbours": [{"atoms": "Si2–Ge5", "group": "GeH₃, which leaves", "length_ang": 2.395, "bond_order": 0.96, "charge": 0.24}, {"atoms": "Si2–O1", "group": "OH₂", "length_ang": 2.041, "bond_order": 0.34, "charge": -0.73, "hydrogen_bonds_accepted": 0, "angle_from_the_leaving_atom": 90}, {"atoms": "Si2–Ge3", "group": "GeH₃", "length_ang": 2.403, "bond_order": 0.96, "charge": 0.23, "angle_from_the_leaving_atom": 114}, {"atoms": "Si2–Ge4", "group": "GeH₃", "length_ang": 2.41, "bond_order": 0.94, "charge": 0.22, "angle_from_the_leaving_atom": 113}, {"atoms": "Si2–O6", "group": "O(O)", "length_ang": 1.927, "bond_order": 0.42, "charge": -0.45, "hydrogen_bonds_accepted": 1, "angle_from_the_leaving_atom": 95}], "other_changing_bonds": [{"atoms": "O6–H24", "length_ang": 1.266, "bond_order": 0.36}, {"atoms": "O9–H24", "length_ang": 1.16, "bond_order": 0.47}]}, {"point": "intermediate 1", "what": "an adduct", "molecules": "Ge₃SiH₁₂O₃ + Cl⁻ + H₃O⁺ + 2 H₂O", "free_energy_at_25_C_kJ_per_mol": {"ωB97M-V": 50.2, "PBE0-D3(BJ)": 61.5, "r²SCAN-D4": 56.5, "LC-ωPBE-D3(BJ)": 52.5, "ωB97M-V in C-PCM": 54.1}, "energy_without_thermal_terms_by_ωB97M-V_kJ_per_mol": -5.6, "centre": "Si2", "centre's_charge": 0.55, "centre's_neighbours": [{"atoms": "Si2–Ge5", "group": "GeH₃, which leaves", "length_ang": 2.405, "bond_order": 0.94, "charge": 0.23}, {"atoms": "Si2–O1", "group": "OH₂", "length_ang": 2.125, "bond_order": 0.29, "charge": -0.74, "hydrogen_bonds_accepted": 0, "angle_from_the_leaving_atom": 85}, {"atoms": "Si2–Ge3", "group": "GeH₃", "length_ang": 2.395, "bond_order": 0.96, "charge": 0.22, "angle_from_the_leaving_atom": 113}, {"atoms": "Si2–Ge4", "group": "GeH₃", "length_ang": 2.405, "bond_order": 0.95, "charge": 0.22, "angle_from_the_leaving_atom": 132}, {"atoms": "Si2–O6", "group": "O(O)", "length_ang": 1.863, "bond_order": 0.47, "charge": -0.48, "hydrogen_bonds_accepted": 1, "angle_from_the_leaving_atom": 87}]}, {"point": "saddle 2", "what": "Between the two ends of its descents, Si2–O6 forms, Ge5–O7 forms, Si2–Ge5 breaks and O6–O7 breaks.", "unstable_mode_per_cm": "482i", "that_mode_mostly_changes": ["O6–O7", "Ge5–O7"], "free_energy_at_25_C_kJ_per_mol": {"ωB97M-V": 103.5, "PBE0-D3(BJ)": 103.0, "r²SCAN-D4": 77.8, "LC-ωPBE-D3(BJ)": 122.8, "ωB97M-V in C-PCM": 101.9}, "energy_without_thermal_terms_by_ωB97M-V_kJ_per_mol": 57.9, "centre": "Si2", "centre's_charge": 0.68, "centre's_neighbours": [{"atoms": "Si2–Ge5", "group": "GeH₃(O), which leaves", "length_ang": 2.49, "bond_order": 0.75, "charge": 0.28}, {"atoms": "Si2–O1", "group": "OH₂", "length_ang": 1.979, "bond_order": 0.36, "charge": -0.73, "hydrogen_bonds_accepted": 0, "angle_from_the_leaving_atom": 88}, {"atoms": "Si2–Ge3", "group": "GeH₃", "length_ang": 2.4, "bond_order": 0.94, "charge": 0.2, "angle_from_the_leaving_atom": 122}, {"atoms": "Si2–Ge4", "group": "GeH₃", "length_ang": 2.397, "bond_order": 0.95, "charge": 0.21, "angle_from_the_leaving_atom": 119}, {"atoms": "Si2–O6", "group": "OH₂(O)", "length_ang": 2.893, "bond_order": 0.06, "charge": -0.39, "hydrogen_bonds_accepted": 0, "angle_from_the_leaving_atom": 101}, {"atoms": "Si2–O7", "group": "O(Ge)(O)", "length_ang": 1.766, "bond_order": 0.58, "charge": -0.53, "hydrogen_bonds_accepted": 0, "angle_from_the_leaving_atom": 71}], "other_changing_bonds": [{"atoms": "Ge5–O7", "length_ang": 2.535, "bond_order": 0.17}, {"atoms": "O6–O7", "length_ang": 1.644, "bond_order": 0.74}], "other_imaginary_modes_counted_as_real_per_cm": ["107i"]}, {"point": "the products' complex", "molecules": "Ge₃SiH₁₀O₂ + Cl⁻ + H₃O⁺ + 3 H₂O", "free_energy_at_25_C_kJ_per_mol": {"ωB97M-V": -444.6, "PBE0-D3(BJ)": -428.7, "r²SCAN-D4": -438.5, "LC-ωPBE-D3(BJ)": -440.4, "ωB97M-V in C-PCM": -444.2}, "energy_without_thermal_terms_by_ωB97M-V_kJ_per_mol": -504.8, "centre": "Si2", "centre's_charge": 1.12, "centre's_neighbours": [{"atoms": "Si2–Ge5", "group": "GeH₃(O), which leaves", "length_ang": 3.205, "bond_order": 0, "charge": 0.83}, {"atoms": "Si2–O1", "group": "OH", "length_ang": 1.661, "bond_order": 0.76, "charge": -0.87, "hydrogen_bonds_accepted": 1}, {"atoms": "Si2–Ge3", "group": "GeH₃", "length_ang": 2.395, "bond_order": 0.92, "charge": 0.17}, {"atoms": "Si2–Ge4", "group": "GeH₃", "length_ang": 2.397, "bond_order": 0.91, "charge": 0.16}, {"atoms": "Si2–O7", "group": "O(Ge)", "length_ang": 1.653, "bond_order": 0.73, "charge": -0.96, "hydrogen_bonds_accepted": 1}]}], "barrier": {"at_25_C_kJ_per_mol": {"ωB97M-V": 103.5, "PBE0-D3(BJ)": 103.0, "r²SCAN-D4": 77.8, "LC-ωPBE-D3(BJ)": 122.8, "ωB97M-V in C-PCM": 101.9}, "range_over_the_methods_kJ_per_mol": 45.0, "that_range_as_percent_of_ωB97M-V's_barrier": 43, "by_ωB97M-V_it_runs": "from the separate reactants to saddle 2", "its_parts_by_ωB97M-V_kJ_per_mol": {"energy_in_a_vacuum": 123.2, "the_continuum": -65.3, "zero_point_energy": -3.3, "thermal_enthalpy": 5.7, "minus_T_times_entropy": 43.2}, "the_same_rise_by_the_structures'_B3LYP-D4_kJ_per_mol": 95.2}, "rates": [{"celsius": 25, "barrier_by_ωB97M-V_kJ_per_mol": 103.5, "log10_of_the_rate_per_second_with_1_mol_per_L_of_etchant_with_its_parts_together": {"ωB97M-V": -5.3, "PBE0-D3(BJ)": -5.2, "r²SCAN-D4": -0.8, "LC-ωPBE-D3(BJ)": -8.7, "ωB97M-V in C-PCM": -5.1}}, {"celsius": 80, "barrier_by_ωB97M-V_kJ_per_mol": 112.4, "log10_of_the_rate_per_second_with_1_mol_per_L_of_etchant_with_its_parts_together": {"ωB97M-V": -3.8, "PBE0-D3(BJ)": -3.7, "r²SCAN-D4": 0.1, "LC-ωPBE-D3(BJ)": -6.6, "ωB97M-V in C-PCM": -3.5}}], "net_reaction": {"about": "That bond's reaction with the neutral reagent, between separate molecules in the continuum with no explicit water, each at 1 mol/L but for water, which is pure. The path's own products may differ from these, as by taking up water. Against eight measured equilibria, ωB97M-V's net reactions are 28 kJ/mol (109%) too favourable for the four in which HF replaces a borate's OH, and 6 (47%) off on average for the rest.", "smiles": "OO + O[Si]([GeH3])([GeH3])[GeH3] >> O + O[Si]([GeH3])([GeH3])[O][GeH3]", "free_energy_at_25_C_kJ_per_mol": {"ωB97M-V": -446.1, "PBE0-D3(BJ)": -423.2, "r²SCAN-D4": -434.9, "LC-ωPBE-D3(BJ)": -439.2, "CCSD(T)": -451.6, "ωB97M-V in C-PCM": -443.7}, "energy_without_thermal_terms_by_ωB97M-V_kJ_per_mol": -460.7}, "other_saddles_or_held_points": {"about": "These are the structures' own B3LYP-D4 energies, with no thermal terms, above the reactants' complex. None is on the paths above.", "list": [{"between": ["the reactants' complex", "an adduct"], "is_a_saddle": true, "energy_kJ_per_mol": 47.6, "changing_bonds_ang": ["O–H 1.16", "Si–Cl 2.77", "O–H 1.26"]}, {"between": ["the reactants' complex", "the products' complex"], "is_a_saddle": true, "energy_kJ_per_mol": 101.4, "changing_bonds_ang": ["Si–Ge 2.50", "Si–O 2.27", "Ge–O 2.67", "O–O 1.66", "O–H 1.05", "O–H 1.04", "O–H 1.54", "O–H 1.48"]}]}, "starts_in_the_search": 8215, "doubts": ["Some of these results are doubtful; see the notes after them."], "series": ["Si–GeH₃, with OH or GeH₃ on the centre, in which what changes is the number of GeH₃ groups on the centre", "Si(OH)–GeH₃, with SiH₃ or GeH₃ on the centre, in which what changes is the number of GeH₃ groups on the centre", "M(OH) with three M′H₃ groups, one of which leaves, in which what changes is the elements M and M′", "Si(GeH₃)₂(OH)–GeH₃ with each etchant"], "structures_ang": {"the separate cluster": ["O -1.601 1.310 -0.637", "Si -0.357 0.302 -0.127", "Ge -1.096 -1.977 -0.010", "Ge 0.245 1.088 2.049", "Ge 1.526 0.444 -1.608", "H -1.980 1.153 -1.516", "H -2.286 -2.132 0.962", "H -1.546 -2.491 -1.396", "H 0.051 -2.884 0.485", "H -0.954 1.015 3.019", "H 0.738 2.549 1.998", "H 1.381 0.213 2.617", "H 2.654 -0.492 -1.122", "H 1.140 0.020 -3.042", "H 2.087 1.881 -1.673"], "the reactants' complex": ["O 0.468 0.919 0.088", "Si -1.101 1.388 0.499", "Ge -1.009 3.066 2.207", "Ge -2.066 2.238 -1.517", "Ge -2.336 -0.513 1.285", "O 1.684 -0.849 1.671", "O 3.112 -0.692 1.588", "Cl 1.215 -3.599 0.349", "O 3.123 -1.541 -1.072", "O -0.531 -2.248 -1.861", "O 1.090 -0.296 -2.084", "H 0.936 0.298 0.714", "H -0.343 2.515 3.486", "H -2.433 3.539 2.569", "H -0.197 4.291 1.733", "H -2.109 1.140 -2.600", "H -3.507 2.715 -1.245", "H -1.252 3.430 -2.065", "H -2.700 -1.474 0.131", "H -1.518 -1.307 2.325", "H -3.652 -0.055 1.948", "H 1.514 -1.777 1.335", "H 3.291 -0.784 0.620", "H 3.893 -1.826 -1.589", "H -1.366 -1.949 -1.462", "H 1.961 -0.742 -1.803", "H -0.068 -2.744 -1.139", "H 2.673 -2.363 -0.761", "H 0.393 -1.063 -2.069", "H 0.835 0.283 -1.281"], "saddle 1": ["O -0.851 1.551 -0.702", "Si 0.498 0.269 0.137", "Ge 1.320 -0.131 -2.085", "Ge -1.272 -0.739 1.423", "Ge 1.552 2.106 1.255", "O 1.644 -1.074 0.907", "O 3.038 -0.891 0.554", "Cl -1.243 -2.886 -1.664", "O 1.133 -3.302 0.097", "O -2.322 2.876 1.080", "O -2.477 0.001 -2.137", "H -1.413 2.066 -0.051", "H 2.409 0.929 -2.388", "H 0.240 0.024 -3.172", "H 1.977 -1.516 -2.233", "H -1.015 -2.204 1.820", "H -1.379 0.075 2.737", "H -2.638 -0.640 0.719", "H 0.520 2.942 2.045", "H 2.620 1.618 2.257", "H 2.240 3.056 0.250", "H 0.857 -3.870 0.838", "H 3.407 -0.541 1.386", "H 1.388 -2.250 0.514", "H 0.320 -3.202 -0.506", "H -2.389 0.175 -3.087", "H -2.874 2.229 1.550", "H -1.695 3.191 1.751", "H -1.491 1.042 -1.284", "H -2.105 -0.905 -2.013"], "intermediate 1": ["O -1.130 1.588 0.000", "Si 0.233 0.058 -0.559", "Ge -0.484 0.330 -2.828", "Ge -1.099 -1.482 0.721", "Ge 1.950 1.610 0.095", "O 1.597 -1.163 -0.905", "O 1.095 -2.377 -1.527", "Cl 1.469 -0.375 3.316", "O 2.709 -1.950 1.177", "O -0.865 1.740 2.683", "O -3.605 0.882 -0.785", "H -1.109 1.706 0.991", "H 0.642 -0.081 -3.804", "H -0.857 1.798 -3.125", "H -1.721 -0.535 -3.156", "H -0.299 -2.714 1.190", "H -1.779 -0.843 1.945", "H -2.242 -1.999 -0.191", "H 2.252 2.480 -1.150", "H 1.522 2.562 1.224", "H 3.268 0.921 0.497", "H 2.250 -1.633 0.261", "H 1.470 -2.307 -2.424", "H 2.483 -2.888 1.319", "H 2.275 -1.414 1.947", "H -3.702 1.091 -1.728", "H -0.501 2.602 2.939", "H -0.143 1.099 2.878", "H -2.072 1.381 -0.252", "H -3.607 -0.089 -0.751"], "saddle 2": ["O -1.821 -0.967 1.532", "Si -0.548 -0.137 0.264", "Ge 1.256 -1.578 0.919", "Ge -0.779 1.968 1.387", "Ge -2.121 -0.723 -1.575", "O 1.599 1.137 -1.198", "O 0.124 0.415 -1.273", "Cl -2.104 -3.837 0.912", "O 1.191 3.168 -2.714", "O 3.015 -0.670 -2.345", "O -1.020 -0.730 4.044", "H -1.960 -1.961 1.360", "H 0.981 -2.344 2.230", "H 1.562 -2.611 -0.191", "H 2.551 -0.759 1.126", "H -0.125 1.956 2.788", "H -0.120 3.102 0.572", "H -2.267 2.334 1.588", "H -2.405 0.427 -2.559", "H -1.610 -1.941 -2.367", "H -3.453 -1.092 -0.885", "H 1.444 1.940 -1.820", "H -1.543 -0.885 2.497", "H 2.171 0.443 -1.694", "H 0.615 2.943 -3.462", "H 0.705 3.851 -2.223", "H 2.767 -0.809 -3.274", "H 2.805 -1.511 -1.904", "H -0.238 -1.301 4.128", "H -0.673 0.172 4.138"], "the products' complex": ["O 0.878 -0.989 0.407", "Si -0.571 -1.401 -0.296", "Ge -1.770 -2.575 1.413", "Ge -0.215 -2.680 -2.292", "Ge -3.072 0.373 -1.224", "O 0.700 0.538 2.677", "O -1.357 -0.001 -0.691", "Cl 2.907 0.414 -1.424", "O 1.131 2.725 1.409", "O 0.318 2.180 -0.941", "O 3.634 2.417 0.872", "H 0.774 -0.087 1.914", "H -0.987 -3.820 1.880", "H -3.147 -3.045 0.902", "H -2.000 -1.663 2.638", "H 0.675 -3.911 -2.020", "H -1.562 -3.187 -2.849", "H 0.460 -1.831 -3.391", "H -3.065 1.894 -1.398", "H -3.297 -0.391 -2.536", "H -3.986 -0.110 -0.091", "H 0.908 1.893 1.971", "H 1.577 -0.571 -0.164", "H -0.202 0.424 3.015", "H 0.729 2.546 0.467", "H 2.143 2.688 1.257", "H -0.341 1.449 -0.864", "H 1.133 1.724 -1.255", "H 3.529 1.795 0.110", "H 4.077 3.199 0.506"]}, "notes_on_the_results": {"doubts": ["For saddle 2: a further imaginary mode of 107i cm⁻¹ remained, though it was pushed along that mode and relaxed again."]}, "run_times": ["search by a learned potential (OrbMol-v2) plus a model of solvation (30 atoms): 670 s on 32 vCPUs (AMD EPYC).", "convergence of saddles, with the descents to their ends, by B3LYP-D4 in C-PCM water, in PySCF, 7 runs (30 atoms): 81 to 1,894 s each on 16 vCPUs (AMD EPYC, Intel Xeon).", "relaxation of the lowest candidates by B3LYP-D4 in C-PCM water, in PySCF, 6 runs (30 atoms): 194 to 809 s each on 16 vCPUs (AMD EPYC, Intel Xeon).", "vibrations by B3LYP-D4 in C-PCM water, in PySCF, 5 runs (30 atoms): 854 to 1,621 s each on 32 vCPUs (AMD EPYC, Intel Xeon).", "def2-TZVPD single points in PySCF, in four functionals in SMD water, and in ωB97M-V also in C-PCM and a vacuum, 7 runs (30 atoms): 810 to 1,323 s each on 8 vCPUs (AMD EPYC, Intel Xeon).", "search by a learned potential (OrbMol-v2) plus a model of solvation, 3 runs (15 to 16 atoms): 23 to 351 s each on 16 vCPUs (AMD EPYC).", "relaxation of the lowest candidates by B3LYP-D4 in C-PCM water, in PySCF, 2 runs (15 to 16 atoms): 36 to 422 s each on 8 vCPUs (AMD EPYC).", "vibrations by B3LYP-D4 in C-PCM water, in PySCF, 2 runs (15 to 16 atoms): 199 to 282 s each on 16 vCPUs (AMD EPYC, Intel Xeon).", "relaxation of the lowest candidates by B3LYP-D4 in C-PCM water, in PySCF, 3 runs (3 to 15 atoms): 17 to 183 s each on 4 vCPUs (AMD EPYC).", "vibrations by B3LYP-D4 in C-PCM water, in PySCF, 3 runs (3 to 15 atoms): 7 to 344 s each on 4 vCPUs (AMD EPYC).", "search by a learned potential (OrbMol-v2) plus a model of solvation, 2 runs (3 to 4 atoms): 10 to 60 s each on 4 vCPUs (AMD EPYC).", "def2-TZVPD single points in PySCF, in four functionals in SMD water, and in ωB97M-V also in C-PCM and a vacuum, 5 runs (3 to 16 atoms): 18 to 400 s each on 4 vCPUs (AMD EPYC)."]}